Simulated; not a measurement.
{"formula": "AgVTe4", "space_group": "C2/m", "property": "electric field gradients and quadrupole couplings", "method": {"name": "r²SCAN+rVV10", "program": "dft", "known_error": "In our tests on 74 crystals, none a known magnet or with a U, 83 quadrupole couplings lay typically 10% from the measured ones, but small ones can be far off, and in four salts with nearly degenerate d orbitals Fe's Mössbauer splittings were mostly 1.6 to 3 times too large."}, "notes": ["The gradients are for atoms at rest. Vzz is the tensor's principal value of largest size. A coupling is the size of eQVzz/h, for the isotope's tabulated quadrupole moment Q (Stone, IAEA, INDC(NDS)-0833, 2021). A site's number counts its element's sites in the structure's order.", "Spin–orbit coupling is left out, which can move the gradients at and beside Te. In our tests it moved some heavy elements' by next to nothing, and Bi's in Bi₂Se₃ by over half.", "The gradients are those of the magnetic state, whose order, uneven filling of the orbitals or slight distortion can give a site a gradient or an asymmetry that the structure's symmetry forbids. Where it makes a site's atoms differ, the largest is given. An NQR line leaves out the hyperfine field of that order, which would split it.", "The remaining notes are on the crystal's structure and ground state.", "r²SCAN+rVV10 can give a metal moments that are too large, or that the real one lacks, and can choose the wrong order."], "caution": "Some of these results are doubtful; see the notes after them.", "values": {"sites": {"Ag": {"Vzz_1e21_V_per_m2": -12.9, "asymmetry": 0.02}, "V": {"Vzz_1e21_V_per_m2": -5.08, "asymmetry": 0.42, "Vzz_axis": "towards a neighbouring Te", "isotope": "51V", "quadrupole_coupling_size_MHz": 6.39, "highest_NQR_line_MHz": 1.34}, "Te1": {"Vzz_1e21_V_per_m2": 15.9, "asymmetry": 0.05}, "Te2": {"Vzz_1e21_V_per_m2": -59.4, "asymmetry": 0.21}}}, "structure": {"cell": {"a": 13.396, "b": 3.907, "c": 7.731, "beta": 125.1}, "sites": [["Ag", "2a", 0, 0, 0], ["V", "2d", 0, 0.5, 0.5], ["Te", "4i", 0.116, 0, 0.8068], ["Te", "4i", 0.3476, 0, 0.6291]], "relaxed_in": "r²SCAN+rVV10", "starting_structure": "a calculated one from the Alexandria database"}, "ground_state": {"method": "r²SCAN+rVV10", "program": "dft", "energy_above_hull_meV_per_atom": 82, "magnetic_order": "antiferromagnetic"}, "notes_on_the_results": {"notes": ["By Löwdin's projections, V's d orbitals hold 3.80 electrons, and dxy + dx²−y² − (dxz + dyz)/2 − dz² is −0.33, with z along the axis of Vzz. These counts move charge from anions to cations, so they compare only between sites with like neighbours, and to about 0.03 electron. A positive imbalance makes Vzz more positive, but uneven p orbitals, which aren't counted, often outweigh it.", "At Ag, Te1 and Te2, a coarser mesh of k-points may change the gradient by up to a quarter, or by 0.04 × 10²¹ V/m² where it is small."]}, "run_times": {"this_property": ["r²SCAN+rVV10 single point with electric field gradients, 2 runs (12 atoms, spin-polarised): 36 s (320 k-points) and 64 s (576 k-points) on 16 vCPUs.", "r²SCAN+rVV10 single point (12 atoms, 320 k-points, spin-polarised): 53 s on 16 vCPUs (AMD EPYC).", "Together these used 41 vCPU-minutes."]}}